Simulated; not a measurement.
{"property": "hyperfine couplings of a paramagnetic defect, as ESR and ENDOR would see them", "host": "bixbyite Y₂O₃", "formula": "Y2O3", "defect": "F on a site of O next to Ge on a site of Y", "symbol": "F_O–Ge_Y", "charge": 1, "spin_S": "1/2", "lies_on": "site 2 of Y's 2 kinds (6 O at a mean 2.28 Å in the crystal)", "method": "Every coupling is calculated by DFT, and not measured, in the plane-wave PAW program VASP 6.6.1 (a patched build), with the tensors as in Szász, Hornos, Marsman and Gali (Phys. Rev. B 88, 075202). Each is under its method's name: the screened hybrid HSE06; DD-PBE0, an unscreened hybrid with a share of 1/ε∞ = 0.267 of exact exchange (with ε∞ from r²SCAN in our DFT code); the meta-GGA r²SCAN; or the GGA PBEsol. With less exact exchange a trapped carrier tends to spread further. The cell has 160 sites, on r²SCAN's lattice from our DFT code, with the Γ point alone, a cutoff of 400 eV and the PAW files F, Ge_d_GW, O and Y_sv. The starting structure and the spin came from an earlier search over sites, shapes and spins, in r²SCAN and HSE06 in our DFT code. HSE06 relaxed it at that spin, aiming at forces under 0.05 eV/Å. Each method was then made self-consistent at that one structure and spin, from HSE06's orbitals. The contact term includes VASP's perturbative term for the core's polarisation at F and O, which VASP finds with a GGA's potential in every method. It leaves out the frozen core's polarisation at Ge and Y. The calculation is scalar-relativistic, with no spin–orbit coupling, and so has no g shift and no orbital term. It has no vibrations either. Nuclear spins, moments and abundances are from EasySpin's table, after Stone (IAEA INDC(NDS)-0658 and 0650).", "lab_check": "For nuclei other than transition-metal guests' own, the method passed its check against 73 measured couplings of 45 centres: HSE06's median error in a coupling's size was 7%, with 65 within 30%. DD-PBE0's was 7%, r²SCAN's 10% and PBEsol's 19%. HSE06's median error in 16 measured quadrupole couplings' sizes was 8%, and 58 of 71 centres had the point group of their source's model. Signs weren't checked, and many of the measured values were read from abstracts or from others' tables. Another 8 measured centres have no finished calculation.", "known_error": "In tests in HSE06 on a few centres, the largest coupling of the atom with the most spin changed by up to 7% in a cell twice as large (5 centres, in SiC, AlN, Si₃N₄ and HfO₂), by up to 3% with a higher cutoff and finer grids (9 centres), and by under 1% when relaxed further (10). In the first two of those tests, weaker couplings changed by up to 11% and 6%. All of those were at the Γ point. For five more centres in smaller cells of InGaZnO₄, In₂O₃ and ZnO, three of them at a mean-value point, the higher cutoff and finer grids changed none by over 4%. In narrower gaps the spin reaches further, and the errors are larger: for Se⁺ in Si, in PBEsol, 512 sites on a mesh changed the nearest Si's coupling by about 20%, and a weaker one by over a factor of two. Each PAW file was tested on a few small radicals or free ions, against all-electron X2C in PySCF in the same functional, with the coupling's operator by our own code. Each isotope below has VASP's error in a for the worst test with s-like spin, and for the worst with pure p or d spin, whose a comes from polarisation alone, where there was such a test. Those errors are percentages of the all-electron HSE06 value, and a positive one lies on the side away from zero. With p or d spin, much of r²SCAN's and PBEsol's difference from HSE06 in a is this error in the core's treatment, so b and the atoms' spins compare the functionals more fairly. The field gradients weren't tested in that way. Quadrupole couplings of B, Zn, Ga, Ge and In may be somewhat off. Searching 61 defects again, with three times the random moves, found a lower state at 7 of their 183 stable charges (4%).", "definitions": "Couplings are for H = S·A·I, with the state's whole spin S, and include the sign of the isotope's magnetic moment. The isotropic part a is the contact term. The axial part b is half of the dipolar principal value of largest size, so an axial tensor has a + 2b along its axis and a − b across it. At g = 2, 28.0 MHz splits a line by 1 mT. Vzz is the electric field gradient's principal value of largest size, and η is |Vxx − Vyy|/|Vzz|. In the methods other than HSE06, b and Vzz are from the principal values whose axes lie nearest to HSE06's. An atom's spin is the net spin, in electrons, of all the space that is nearer to it than to any other atom, so a vacancy's is shared among its neighbours. The parts by angular momentum are those within its PAW sphere, which misses much of a diffuse orbital and can take in some of a neighbour's. Places are in Å from the defect's middle. They and the axes are in the Cartesian frame of the primitive cell below. A small v is a vacancy.", "notes": ["In the search this charge was never the lowest, at any Fermi level in the gap, so it would be seen only out of equilibrium, as after light or irradiation."], "structure_in_HSE06": {"in_words": "One F lies 0.43 Å from a 4-fold site of O, with 3 Y at 2.24 to 2.38 Å and 2 O at 2.80 to 2.82 Å. One Ge lies 0.39 Å from a 6-fold site of Y, with 3 O at 1.84 to 1.87 Å. Those two atoms are 3.03 Å apart.", "atoms_as_element_x_y_z_spin": ["F -0.65 0.84 1.08 0.05", "Ge 0.65 -0.84 -1.08 0.49", "O -0.17 -1.96 -2.29 0.08", "O 1.88 0.17 -2.01 0.09", "O 1.85 -1.71 0.07 0.11", "Y 0.75 2.41 1.85 0.00", "Y -2.04 -0.79 1.80 0.00", "Y -1.98 1.97 -0.55 0.00", "O -0.94 0.88 -2.17 0.08", "O -1.01 -2.27 0.52 0.05", "O -0.56 3.53 0.30 0.00", "O -3.32 0.35 0.29 0.00", "O 1.84 0.71 2.79 0.00", "O -0.90 3.15 3.19 0.00", "O -3.02 0.78 3.18 0.00"]}, "spin_on_all_atoms_by_element": {"HSE06": {"F": 0.05, "Ge": 0.49, "O": 0.44, "Y": 0.02}, "DD-PBE0": {"F": 0.05, "Ge": 0.49, "O": 0.44, "Y": 0.02}, "r²SCAN": {"F": 0.04, "Ge": 0.48, "O": 0.45, "Y": 0.03}, "PBEsol": {"F": 0.04, "Ge": 0.44, "O": 0.48, "Y": 0.04}}, "isotopes": {"⁷³Ge": {"I": "9/2", "γ/2π_MHz/T": -1.49, "Q_barn": -0.19, "natural_abundance_percent": 7.73, "tests_on_radicals": {"with s-like spin": {"all_electron_a_in_HSE06_MHz": -209, "VASP's_error_percent": {"HSE06": -3, "r²SCAN": -4, "PBEsol": 0}}, "with pure p spin": {"all_electron_a_in_HSE06_MHz": -60.2, "VASP's_error_percent": {"HSE06": -12, "r²SCAN": -18, "PBEsol": 1}}, "VASP's_error_in_b_in_HSE06_percent": -1}}, "¹⁹F": {"I": "1/2", "γ/2π_MHz/T": 40.078, "natural_abundance_percent": 100.0, "tests_on_radicals": {"with s-like spin": {"all_electron_a_in_HSE06_MHz": 999, "VASP's_error_percent": {"HSE06": -1, "r²SCAN": 7, "PBEsol": 0}}, "with pure p spin": {"all_electron_a_in_HSE06_MHz": 153, "VASP's_error_percent": {"HSE06": 32, "r²SCAN": 205, "PBEsol": 59}}, "VASP's_error_in_b_in_HSE06_percent": 1}}, "¹⁷O": {"I": "5/2", "γ/2π_MHz/T": -5.774, "Q_barn": -0.0256, "natural_abundance_percent": 0.038, "tests_on_radicals": {"with s-like spin": {"all_electron_a_in_HSE06_MHz": -275, "VASP's_error_percent": {"HSE06": 3, "r²SCAN": 15, "PBEsol": 6}}, "with pure p spin": {"all_electron_a_in_HSE06_MHz": -58.8, "VASP's_error_percent": {"HSE06": 5, "r²SCAN": 69, "PBEsol": 19}}, "VASP's_error_in_b_in_HSE06_percent": 2}}, "⁸⁹Y": {"I": "1/2", "γ/2π_MHz/T": -2.095, "natural_abundance_percent": 100.0, "tests_on_radicals": {"with pure d spin": "none", "with s-like spin": {"all_electron_a_in_HSE06_MHz": -782, "VASP's_error_percent": {"HSE06": 3, "r²SCAN": 4, "PBEsol": 3}}, "VASP's_error_in_b_in_HSE06_percent": 8}}}, "about_the_shells": "No symmetry was imposed on the runs. The approximate point group has those of the crystal's operations that keep the nearby atoms within 0.07 Å (0.2 Å in a flexible network, if its bonds match), and the main spins and their couplings within 15%, in HSE06 or on a mesh if one was run. Spins and tensors are averaged over it, since the supercell and its k-point often have less symmetry than the defect. Where they split like nuclei by more than that, the group found is too low. A shell is the nuclei of one element that lie about as far from the defect's middle and whose principal values match within about 5% of the largest, by symmetry or by chance. Its values are their mean, and its place, neighbours and axis are those of one of them. Only the defect's own atoms, those with the most spin and the most strongly coupled are given, and none that lies nearly as close to the defect's image in the next cell. The values are for one frozen structure, whose spin can be gathered on fewer atoms than ESR finds. A real centre that hops or tunnels between like distortions shows their average, and one on another of the host's sites may differ.", "approximate_point_group": "C1", "shells": [{"nucleus": "⁷³Ge", "count": 1, "role": "the defect's own and the one with the most spin in HSE06", "place_Å": "0.65 -0.84 -1.08", "neighbours": "3 O at 1.84 to 1.87 Å", "spin_on_each_atom": {"HSE06": 0.489, "DD-PBE0": 0.49, "r²SCAN": 0.477, "PBEsol": 0.435}, "spin_in_its_sphere_in_HSE06": {"s": 0.221, "p": 0.144, "d": 0.006}, "isotropic_a_MHz": {"HSE06": -786, "DD-PBE0": -791, "r²SCAN": -763, "PBEsol": -727}, "axial_b_MHz": {"HSE06": -17.5, "DD-PBE0": -17.7, "r²SCAN": -16.9, "PBEsol": -14.3}, "principal_values_in_HSE06_MHz": [-821, -768, -768], "axis_of_b_in_HSE06": "0.62 -0.53 -0.57", "quadrupole_coupling_eQVzz/h_MHz": {"HSE06": -16.8, "DD-PBE0": -16.9, "r²SCAN": -16.4, "PBEsol": -13.9}, "η_in_HSE06": 0.46}, {"nucleus": "¹⁹F", "count": 1, "role": "the defect's own", "place_Å": "-0.65 0.84 1.08", "from_the_nearest_atom_with_the_most_spin_Å": 3.03, "neighbours": "3 Y at 2.24 to 2.38 Å", "spin_on_each_atom": {"HSE06": 0.046, "DD-PBE0": 0.046, "r²SCAN": 0.044, "PBEsol": 0.043}, "spin_in_its_sphere_in_HSE06": {"s": 0.002, "p": 0.012}, "isotropic_a_MHz": {"HSE06": 178, "DD-PBE0": 180, "r²SCAN": 191, "PBEsol": 167}, "core's_part_of_a_in_HSE06_MHz": -15.6, "axial_b_MHz": {"HSE06": 28.4, "DD-PBE0": 28.7, "r²SCAN": 30.9, "PBEsol": 25.9}, "principal_values_in_HSE06_MHz": [235, 150, 150], "axis_of_b_in_HSE06": "-0.45 0.53 0.72"}, {"nucleus": "¹⁷O", "count": 1, "place_Å": "1.85 -1.71 0.07", "from_the_nearest_atom_with_the_most_spin_Å": 1.87, "neighbours": "1 Ge at 1.87 Å and 3 Y at 2.34 to 2.50 Å", "spin_on_each_atom": {"HSE06": 0.115, "DD-PBE0": 0.115, "r²SCAN": 0.115, "PBEsol": 0.116}, "spin_in_its_sphere_in_HSE06": {"s": 0.009, "p": 0.091}, "isotropic_a_MHz": {"HSE06": -71.4, "DD-PBE0": -72.0, "r²SCAN": -74.5, "PBEsol": -67.6}, "core's_part_of_a_in_HSE06_MHz": 14.6, "axial_b_MHz": {"HSE06": -18.7, "DD-PBE0": -18.8, "r²SCAN": -18.8, "PBEsol": -17.5}, "principal_values_in_HSE06_MHz": [-109, -52.8, -52.6], "axis_of_b_in_HSE06": "0.73 -0.63 0.24", "quadrupole_coupling_eQVzz/h_MHz": {"HSE06": -4.88, "DD-PBE0": -4.88, "r²SCAN": -4.68, "PBEsol": -4.55}, "η_in_HSE06": 0.38}, {"nucleus": "¹⁷O", "count": 1, "place_Å": "1.88 0.17 -2.01", "from_the_nearest_atom_with_the_most_spin_Å": 1.85, "neighbours": "1 Ge at 1.85 Å and 3 Y at 2.34 to 2.45 Å", "spin_on_each_atom": {"HSE06": 0.09, "DD-PBE0": 0.09, "r²SCAN": 0.091, "PBEsol": 0.093}, "spin_in_its_sphere_in_HSE06": {"s": 0.006, "p": 0.072}, "isotropic_a_MHz": {"HSE06": -52.0, "DD-PBE0": -52.5, "r²SCAN": -54.0, "PBEsol": -49.4}, "core's_part_of_a_in_HSE06_MHz": 11.6, "axial_b_MHz": {"HSE06": -15.1, "DD-PBE0": -15.2, "r²SCAN": -15.3, "PBEsol": -14.5}, "principal_values_in_HSE06_MHz": [-82.1, -37.0, -36.8], "axis_of_b_in_HSE06": "0.71 0.14 -0.69", "quadrupole_coupling_eQVzz/h_MHz": {"HSE06": -4.64, "DD-PBE0": -4.64, "r²SCAN": -4.46, "PBEsol": -4.33}, "η_in_HSE06": 0.33}, {"nucleus": "¹⁷O", "count": 1, "place_Å": "-0.17 -1.96 -2.29", "from_the_nearest_atom_with_the_most_spin_Å": 1.84, "neighbours": "1 Ge at 1.84 Å and 3 Y at 2.33 to 2.51 Å", "spin_on_each_atom": {"HSE06": 0.079, "DD-PBE0": 0.079, "r²SCAN": 0.077, "PBEsol": 0.081}, "spin_in_its_sphere_in_HSE06": {"s": 0.005, "p": 0.062}, "isotropic_a_MHz": {"HSE06": -43.2, "DD-PBE0": -43.7, "r²SCAN": -44.4, "PBEsol": -42.5}, "core's_part_of_a_in_HSE06_MHz": 9.98, "axial_b_MHz": {"HSE06": -13.1, "DD-PBE0": -13.2, "r²SCAN": -12.9, "PBEsol": -12.3}, "principal_values_in_HSE06_MHz": [-69.3, -30.2, -30.1], "axis_of_b_in_HSE06": "0.10 0.67 0.73", "quadrupole_coupling_eQVzz/h_MHz": {"HSE06": -5.56, "DD-PBE0": -5.58, "r²SCAN": -5.43, "PBEsol": -5.15}, "η_in_HSE06": 0.17}, {"nucleus": "¹⁷O", "count": 1, "place_Å": "-0.94 0.88 -2.17", "from_the_nearest_atom_with_the_most_spin_Å": 2.59, "neighbours": "3 Y at 2.21 to 2.24 Å", "spin_on_each_atom": {"HSE06": 0.082, "DD-PBE0": 0.081, "r²SCAN": 0.085, "PBEsol": 0.088}, "spin_in_its_sphere_in_HSE06": {"s": 0.005, "p": 0.06}, "isotropic_a_MHz": {"HSE06": -40.1, "DD-PBE0": -40.6, "r²SCAN": -44.0, "PBEsol": -33.7}, "core's_part_of_a_in_HSE06_MHz": 9.57, "axial_b_MHz": {"HSE06": -11.9, "DD-PBE0": -11.9, "r²SCAN": -12.4, "PBEsol": -11.8}, "principal_values_in_HSE06_MHz": [-63.8, -28.3, -28.2], "axis_of_b_in_HSE06": "0.47 -0.56 0.68", "quadrupole_coupling_eQVzz/h_MHz": {"HSE06": -1.13, "DD-PBE0": -1.13, "r²SCAN": -1.25, "PBEsol": -1.36}, "η_in_HSE06": 0.78}, {"nucleus": "¹⁷O", "count": 1, "place_Å": "-1.01 -2.27 0.52", "from_the_nearest_atom_with_the_most_spin_Å": 2.71, "neighbours": "3 Y at 2.19 to 2.21 Å", "spin_on_each_atom": {"HSE06": 0.05, "DD-PBE0": 0.05, "r²SCAN": 0.053, "PBEsol": 0.056}, "spin_in_its_sphere_in_HSE06": {"s": 0.003, "p": 0.036}, "isotropic_a_MHz": {"HSE06": -23.7, "DD-PBE0": -23.9, "r²SCAN": -26.4, "PBEsol": -20.4}, "core's_part_of_a_in_HSE06_MHz": 5.66, "axial_b_MHz": {"HSE06": -7.16, "DD-PBE0": -7.17, "r²SCAN": -7.65, "PBEsol": -7.44}, "principal_values_in_HSE06_MHz": [-38.0, -16.5, -16.5], "axis_of_b_in_HSE06": "0.44 0.75 -0.50", "quadrupole_coupling_eQVzz/h_MHz": {"HSE06": 1.04, "DD-PBE0": 1.05, "r²SCAN": 1.17, "PBEsol": 1.12}, "η_in_HSE06": 0.59}, {"nucleus": "⁸⁹Y", "count": 1, "place_Å": "3.36 -3.39 -0.56", "from_the_nearest_atom_with_the_most_spin_Å": 3.75, "neighbours": "6 O at 2.23 to 2.34 Å", "spin_on_each_atom": {"HSE06": 0.007, "DD-PBE0": 0.007, "r²SCAN": 0.008, "PBEsol": 0.01}, "spin_in_its_sphere_in_HSE06": {"s": 0.001, "p": 0.004, "d": 0.007, "f": 0.001}, "isotropic_a_MHz": {"HSE06": -7.07, "DD-PBE0": -7.01, "r²SCAN": -7.78, "PBEsol": -8.6}, "axial_b_MHz": {"HSE06": -0.64, "DD-PBE0": -0.65, "r²SCAN": -0.68, "PBEsol": -0.69}, "principal_values_in_HSE06_MHz": [-8.35, -6.44, -6.4], "axis_of_b_in_HSE06": "-0.61 0.70 0.36"}], "agreement_between_methods": {"about": "Each is against HSE06. The overlap is 1 − Σ|s − s′|/Σ(|s| + |s′|) over all atoms, and is 1 where their spins are the same. The counts and the mean are over the shells above that have a principal value of 5 MHz or more in HSE06, and the mean is of the changes' sizes, in the principal value whose axis lies nearest to that of HSE06's largest. DD-PBE0 has nearly HSE06's share of exact exchange in this host, so their agreement is little test.", "DD-PBE0": {"overlap_of_the_atoms'_spins": 1.0, "shells_with_the_same_sign_of_a": "8 of 8", "same_strongest_shell": true, "mean_change_in_the_largest_principal_value_percent": 1}, "r²SCAN": {"overlap_of_the_atoms'_spins": 0.98, "shells_with_the_same_sign_of_a": "8 of 8", "same_strongest_shell": true, "mean_change_in_the_largest_principal_value_percent": 6}, "PBEsol": {"overlap_of_the_atoms'_spins": 0.94, "shells_with_the_same_sign_of_a": "8 of 8", "same_strongest_shell": true, "mean_change_in_the_largest_principal_value_percent": 8}}, "host_crystal": {"space_group": "Ia-3", "primitive_cell_Å": ["5.3045 5.3045 5.3045", "5.3045 -5.3045 -5.3045", "-5.3045 5.3045 -5.3045"], "supercell_matrix": [[-1, 1, 0], [0, -1, 1], [1, 2, 1]], "nearest_image_Å": 15}, "run_times": ["a rough start in PBEsol or PBEsol+U, an HSE06 relaxation, and the couplings in HSE06 and then in the three other methods, in VASP (160 atoms): 4,925 s on 32 vCPUs (AMD EPYC)."]}